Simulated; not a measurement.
{"formula": "V2MnB2", "space_group": "P4/mbm", "property": "Bader charges", "method": {"name": "r²SCAN, with Bader's analysis of the density", "program": "our DFT code", "known_error": "In our tests on over 100 crystals, our DFT code's and VASP's mean charges of an element differed by 0.01 e in the median, and by about 0.3 e at most, in perchlorates, where our DFT code's match a calculation with all the electrons."}, "notes": ["A Bader charge is not an oxidation state: in a salt it's usually smaller, and in an alloy it also counts how the atoms share the space.", "Our own script averages the atoms' charges, and gives any maximum of the density on a bond between two like atoms of a non-metal or metalloid to those atoms.", "Electrons between the atoms, as in an electride, count as an atom's unless the density has a maximum there."], "values": {"mean_charges_e": {"V": 1.19, "Mn": -0.03, "B": -1.17}, "mean_basin_volumes_Å3": {"V": 8.3, "Mn": 11.0, "B": 9.2}}, "structure": {"cell": {"a": 5.539, "c": 3.005}, "sites": [["V", "4g", 0.1769, 0.6769, 0], ["Mn", "2b", 0, 0, 0.5], ["B", "4h", 0.3854, 0.8854, 0.5]], "relaxed_in": "r²SCAN", "starting_structure": "a calculated one from the Alexandria database"}, "ground_state": {"method": "r²SCAN", "program": "our DFT code", "energy_above_hull_meV_per_atom": 47, "magnetic_order": "none"}, "run_times": {"this_property": ["Our DFT code, r²SCAN single point with Bader charges (10 atoms, 980 k-points): 27 s on 4 vCPUs (AMD EPYC)."]}}